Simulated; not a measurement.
{"formula": "CeAl2", "space_group": "Fd-3m", "property": "the elastic constants, and the bulk, shear and Young's moduli", "method": {"name": "small strains, starting from the crystal as relaxed in PBE", "program": "our DFT code", "run_in": "PBE", "as_run": ["Our DFT code strained the relaxed crystal, in PBE."], "in_general": "The cell is strained slightly along each independent direction, its atoms are relaxed, and the elastic constants are read from the stresses, in the ground state's own method and magnetic order. The moduli are Hill's means for a dense polycrystal at 0 K. They say how a perfect crystal gives at first, and nothing of when it yields or breaks. Our DFT code, VASP or ABINIT gives the forces and stresses, and our own scripts fit the constants to them. Outside our DFT code they also relax the atoms, and they correct VASP's stress for its cutoff."}, "notes": ["Our DFT code strained the relaxed crystal, in PBE."], "structure": {"origin_choice": 2, "cell": {"a": 7.959}, "sites": [["Ce", "8a", 0.125, 0.125, 0.125], ["Al", "16d", 0.5, 0.5, 0.5]], "relaxed_in": "PBE", "starting_structure": "a measured one from the Crystallography Open Database"}, "values": {"bulk_modulus_in_GPa": 72, "shear_modulus_in_GPa": 50, "Young's_modulus_in_GPa": 121}, "notes_on_the_results": {"notes": ["Elastic constants in GPa (atoms relaxed under strains of about 2%): C₁₁ = 155, C₁₂ = 30.9, C₄₄ = 42.6.", "A polycrystal, by Hill's mean: bulk modulus 72.4 GPa, shear modulus 49.6 GPa, Young's modulus 121 GPa, Poisson's ratio 0.22."]}, "run_times": {"this_calculation": ["Our DFT code, PBE relaxation in a fixed cell for the elastic constants, 3 runs (6 atoms, 12×12×12 k-mesh, spin-polarised): from 22 s (1 step) to 1.9 min (3 steps) on 16 vCPUs (Intel Xeon), summing to 4.1 min."]}}